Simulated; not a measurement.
{"series": "Added Cl atoms in amorphous In–Ga–Zn oxides with In:Ga = 3:1", "what_changes": "Zn's share of the cations, and the rate of cooling where the members' names differ in it", "about": "These values are gathered from the members' own records, and the series may have further members that aren't given here. A pair of members is compared in the methods that have both. The methods disagree on it if two put it in opposite orders, each by more than any stated margin, and it's otherwise too close to tell if one is within that margin. Signs are counted likewise. A percentage is null where the mean size is within the margin. Agreement between methods doesn't show that they're right.", "quantities": [{"quantity": "the mean over sites of the barrier of the lowest hop found at charge −1 (Cl moves to another place), in eV", "methods_and_checks": ["Plane-wave PAW DFT in our DFT code, in periodic amorphous cells of about 72 metal atoms that a learned potential quenched and r²SCAN relaxed. r²SCAN found the structures, and the hybrids are single points there. DD-PBE0 has 1/ε∞ of exact exchange, and HISS is a double range-separated hybrid. Each site is an O that was chosen at random, apart from its cell's others. \"HSE06, relaxed\" is no single point, but has each structure converged again in HSE06. At each charge DFT relaxed starting structures about the site. Where a first round of those gave a form of the wanted sort, with an even number of electrons, a learned potential proposed more. The lowest form of that sort was taken, which needn't be the lowest in the cell. Where hops were searched, it then settled, step by step, into any lower minimum that it reaches with its charge kept, either over less than 0.2 eV or, if that minimum is no hop away, by a way no higher than its lowest hop. The film wasn't annealed about it. Only the ion Cl⁻ was searched, between the film's atoms or in the place of an O that it pushes out. The first starts lay within about 3.5 Å of the chosen O, and were followed wherever they relaxed to. A hop moves the defect by over 1.5 Å, or changes which anions are bonded to each other. It keeps its charge all the way, and in r²SCAN has a barrier back of at least 0.15 eV. Ways on which the charge leaves for a band weren't aimed at, and don't count. A move of under 2.5 Å counts only if the ion both loses a metal and gains one. Changing places with an O was hardly searched. A hop may only cross the void that it's in, and leaving that can take several times as much, so the lowest doesn't show how mobile it is. A hop's barrier is r²SCAN's highest saddle over the start, with no zero-point energy or correction for images. Where it has several, those within 0.1 eV of that one were tested too, and some lower ones, as where its prefactor is large. Its rate adds the waiting time over any of them that lengthens the wait by a quarter or more in some method. An untested one may still be the slowest. A rate is along that one way, and counts no time in any minimum but the start. A hop's end may fall further. A single hop may be undone, so these aren't the activation energies of diffusion. A hop is a site's lowest of its sort in r²SCAN, even where the defect would sooner ionise. A site has no value where none of that sort was converged, and may have none where its search suggests a lower one, so those that have one needn't be typical. Nor has it one in a method in which the hop is shallow, with a filled level at its start or a counted saddle over the conduction edge or within 0.3 eV of it. Of a site's hops that end with the same sort of bonds among anions, only the lowest counts, and none does where a lower way was left unjoined. Two sites that lead to one form and hop count once. The methods share their sites, so they can agree on a difference that is only the sites' scatter. At 14 sites of seven such defects in two compositions, r²SCAN's search was repeated with about twice the starts and paths. Two, of F and Cl in an O's place, found lower starts and hadn't ended. Of the others' 14 lowest barriers, eight stayed within 0.05 eV, and six fell, by 3 to 23%, so a lower hop is often missed. Converged again in cells four times as large, in r²SCAN at the lower cutoff, 13 barriers moved by 0.06 eV (root mean square; 4% of their mean), and one of them by about 20%. Another, which moves 26 atoms, didn't converge there. At the same structures, 94 r²SCAN barriers, none of them O₂'s, differed in VASP by 0.05 eV (root mean square; 4% of their mean), and the oxide ion's by 9%. Against the RPA at the same structures, 131 barriers of F, Cl, N₂ and the oxide ion differed by 8% in r²SCAN, 4% in HSE06, 5% in DD-PBE0 and 14% in HISS (root mean squares, over their mean of 1.3 eV). These defects' prefactors weren't tested, and nor was the harmonic approximation. We know of no measured barrier or rate that is surely this defect's, so these values are unchecked."], "members": [{"member": "In:Ga:Zn = 3:1:0, cooled at 10 K/ps", "note": "Over 7 of 8 sites, with a standard error of about 0.29.", "r²SCAN": 1.3, "HSE06": 1.33, "DD-PBE0": 1.34, "HISS": 1.47, "HSE06, relaxed": 1.33}, {"member": "In:Ga:Zn = 3:1:1, cooled at 10 K/ps", "note": "Over 8 of 8 sites, with a standard error of about 0.18.", "r²SCAN": 1.08, "HSE06": 1.04, "DD-PBE0": 1.04, "HISS": 1.04, "HSE06, relaxed": 1.04}], "agreement": {"margin": 0.42, "all methods": {"on_each_member's_sign": {"agree": 2, "disagree": 0}, "on_each_pair's_order": {"agree": 0, "disagree": 0, "too_close_to_tell": 1}}, "HSE06 against r²SCAN": {"on_each_member's_sign": {"agree": 2, "disagree": 0}, "on_each_pair's_order": {"agree": 0, "disagree": 0, "too_close_to_tell": 1}, "mean_difference": -0.005, "mean_absolute_difference_as_percent_of_the_mean_size": 2.9, "mean_absolute_difference_in_changes_between_members_as_percent_of_their_mean_size": null}, "DD-PBE0 against r²SCAN": {"on_each_member's_sign": {"agree": 2, "disagree": 0}, "on_each_pair's_order": {"agree": 0, "disagree": 0, "too_close_to_tell": 1}, "mean_difference": 0.0, "mean_absolute_difference_as_percent_of_the_mean_size": 3.4, "mean_absolute_difference_in_changes_between_members_as_percent_of_their_mean_size": null}, "HISS against r²SCAN": {"on_each_member's_sign": {"agree": 2, "disagree": 0}, "on_each_pair's_order": {"agree": 0, "disagree": 0, "too_close_to_tell": 1}, "mean_difference": 0.065, "mean_absolute_difference_as_percent_of_the_mean_size": 8.8, "mean_absolute_difference_in_changes_between_members_as_percent_of_their_mean_size": null}, "HSE06, relaxed against r²SCAN": {"on_each_member's_sign": {"agree": 2, "disagree": 0}, "on_each_pair's_order": {"agree": 0, "disagree": 0, "too_close_to_tell": 1}, "mean_difference": -0.005, "mean_absolute_difference_as_percent_of_the_mean_size": 2.9, "mean_absolute_difference_in_changes_between_members_as_percent_of_their_mean_size": null}}}, {"quantity": "the mean over sites of log10 of the rate per second of the lowest hop found at charge −1 (Cl moves to another place), at 400 °C", "methods_and_checks": ["Plane-wave PAW DFT in our DFT code, in periodic amorphous cells of about 72 metal atoms that a learned potential quenched and r²SCAN relaxed. r²SCAN found the structures, and the hybrids are single points there. DD-PBE0 has 1/ε∞ of exact exchange, and HISS is a double range-separated hybrid. Each site is an O that was chosen at random, apart from its cell's others. \"HSE06, relaxed\" is no single point, but has each structure converged again in HSE06. At each charge DFT relaxed starting structures about the site. Where a first round of those gave a form of the wanted sort, with an even number of electrons, a learned potential proposed more. The lowest form of that sort was taken, which needn't be the lowest in the cell. Where hops were searched, it then settled, step by step, into any lower minimum that it reaches with its charge kept, either over less than 0.2 eV or, if that minimum is no hop away, by a way no higher than its lowest hop. The film wasn't annealed about it. Only the ion Cl⁻ was searched, between the film's atoms or in the place of an O that it pushes out. The first starts lay within about 3.5 Å of the chosen O, and were followed wherever they relaxed to. A hop moves the defect by over 1.5 Å, or changes which anions are bonded to each other. It keeps its charge all the way, and in r²SCAN has a barrier back of at least 0.15 eV. Ways on which the charge leaves for a band weren't aimed at, and don't count. A move of under 2.5 Å counts only if the ion both loses a metal and gains one. Changing places with an O was hardly searched. A hop may only cross the void that it's in, and leaving that can take several times as much, so the lowest doesn't show how mobile it is. A hop's barrier is r²SCAN's highest saddle over the start, with no zero-point energy or correction for images. Where it has several, those within 0.1 eV of that one were tested too, and some lower ones, as where its prefactor is large. Its rate adds the waiting time over any of them that lengthens the wait by a quarter or more in some method. An untested one may still be the slowest. A rate is along that one way, and counts no time in any minimum but the start. A hop's end may fall further. A single hop may be undone, so these aren't the activation energies of diffusion. A hop is a site's lowest of its sort in r²SCAN, even where the defect would sooner ionise. A site has no value where none of that sort was converged, and may have none where its search suggests a lower one, so those that have one needn't be typical. Nor has it one in a method in which the hop is shallow, with a filled level at its start or a counted saddle over the conduction edge or within 0.3 eV of it. Of a site's hops that end with the same sort of bonds among anions, only the lowest counts, and none does where a lower way was left unjoined. Rates are from harmonic transition-state theory with quantum modes and no thermal expansion, times Skodje and Truhlar's tunnelling factor for a parabolic barrier. A prefactor is one saddle's rate divided by exp(−barrier/kT), so it includes the zero-point energy, which the barrier leaves out. Every method's rate has r²SCAN's prefactor, in which any other mode within 15 cm⁻¹ of zero counts as 15. Two sites that lead to one form and hop count once. The methods share their sites, so they can agree on a difference that is only the sites' scatter. At 14 sites of seven such defects in two compositions, r²SCAN's search was repeated with about twice the starts and paths. Two, of F and Cl in an O's place, found lower starts and hadn't ended. Of the others' 14 lowest barriers, eight stayed within 0.05 eV, and six fell, by 3 to 23%, so a lower hop is often missed. Converged again in cells four times as large, in r²SCAN at the lower cutoff, 13 barriers moved by 0.06 eV (root mean square; 4% of their mean), and one of them by about 20%. Another, which moves 26 atoms, didn't converge there. At the same structures, 94 r²SCAN barriers, none of them O₂'s, differed in VASP by 0.05 eV (root mean square; 4% of their mean), and the oxide ion's by 9%. Against the RPA at the same structures, 131 barriers of F, Cl, N₂ and the oxide ion differed by 8% in r²SCAN, 4% in HSE06, 5% in DD-PBE0 and 14% in HISS (root mean squares, over their mean of 1.3 eV). These defects' prefactors weren't tested, and nor was the harmonic approximation. We know of no measured barrier or rate that is surely this defect's, so these values are unchecked."], "members": [{"member": "In:Ga:Zn = 3:1:0, cooled at 10 K/ps", "note": "Over 7 of 8 sites, with a standard error of about 1.83.", "r²SCAN": 3.3, "HSE06": 2.9, "DD-PBE0": 2.9, "HISS": 1.8, "HSE06, relaxed": 3.0}, {"member": "In:Ga:Zn = 3:1:1, cooled at 10 K/ps", "note": "Over 7 of 8 sites, with a standard error of about 1.66.", "r²SCAN": 5.1, "HSE06": 5.4, "DD-PBE0": 5.4, "HISS": 5.4, "HSE06, relaxed": 5.4}], "agreement": {"margin": 2.59, "all methods": {"on_each_member's_sign": {"agree": 1, "disagree": 0, "too_close_to_tell": 1}, "on_each_pair's_order": {"agree": 0, "disagree": 0, "too_close_to_tell": 1}}, "HSE06 against r²SCAN": {"on_each_member's_sign": {"agree": 2, "disagree": 0}, "on_each_pair's_order": {"agree": 0, "disagree": 0, "too_close_to_tell": 1}, "mean_difference": -0.05, "mean_absolute_difference_as_percent_of_the_mean_size": 8.3, "mean_absolute_difference_in_changes_between_members_as_percent_of_their_mean_size": null}, "DD-PBE0 against r²SCAN": {"on_each_member's_sign": {"agree": 2, "disagree": 0}, "on_each_pair's_order": {"agree": 0, "disagree": 0, "too_close_to_tell": 1}, "mean_difference": -0.05, "mean_absolute_difference_as_percent_of_the_mean_size": 8.3, "mean_absolute_difference_in_changes_between_members_as_percent_of_their_mean_size": null}, "HISS against r²SCAN": {"on_each_member's_sign": {"agree": 1, "disagree": 0, "too_close_to_tell": 1}, "on_each_pair's_order": {"agree": 0, "disagree": 0, "too_close_to_tell": 1}, "mean_difference": -0.6, "mean_absolute_difference_as_percent_of_the_mean_size": 21.4, "mean_absolute_difference_in_changes_between_members_as_percent_of_their_mean_size": null}, "HSE06, relaxed against r²SCAN": {"on_each_member's_sign": {"agree": 2, "disagree": 0}, "on_each_pair's_order": {"agree": 0, "disagree": 0, "too_close_to_tell": 1}, "mean_difference": 0.0, "mean_absolute_difference_as_percent_of_the_mean_size": 7.1, "mean_absolute_difference_in_changes_between_members_as_percent_of_their_mean_size": null}}}, {"quantity": "the mean over sites of the formation energy at charge −1, in eV", "methods_and_checks": ["Plane-wave PAW DFT in our DFT code, in periodic amorphous cells of about 72 metal atoms that a learned potential quenched and r²SCAN relaxed. r²SCAN found the structures, and the hybrids are single points there. DD-PBE0 has 1/ε∞ of exact exchange, and HISS is a double range-separated hybrid. Each site is an O that was chosen at random, apart from its cell's others. \"HSE06, relaxed\" is no single point, but has each structure converged again in HSE06. At each charge DFT relaxed starting structures about the site. Where a first round of those gave a form of the wanted sort, with an even number of electrons, a learned potential proposed more. The lowest form of that sort was taken, which needn't be the lowest in the cell. Where hops were searched, it then settled, step by step, into any lower minimum that it reaches with its charge kept, either over less than 0.2 eV or, if that minimum is no hop away, by a way no higher than its lowest hop. The film wasn't annealed about it. Only the ion Cl⁻ was searched, between the film's atoms or in the place of an O that it pushes out. The first starts lay within about 3.5 Å of the chosen O, and were followed wherever they relaxed to. A formation energy has the Fermi level at the same method's conduction edge, counts Cl from ½Cl₂ at rest, and has Kumagai and Oba's correction for a charge's images. A site that has no such form, as one that traps nothing, has no value. Two sites that lead to one form count once. The methods share their sites, so they can agree on a difference that is only the sites' scatter. At 30 sites of ten such defects in three compositions, r²SCAN's search was repeated with up to twice the starts and other random shakes. Of their 55 forms, 51 kept their energy within 0.05 eV. The other four differed by 0.3 to 0.5 eV (20 to 35% of r²SCAN's mean gap), two each way, so a search can miss a lower form. In cells four times as large, relaxed again in r²SCAN at the lower cutoff and with no new search, 55 formation energies moved by 0.13 eV, and 39 levels by 0.12 (root mean squares; both about 9% of that gap). Those of charged added O, of two holes and of two trapped electrons moved by up to 0.5. At the same structures, 16 r²SCAN levels differed in VASP by 0.04 eV, and 47 formation energies by 0.08 (root mean squares; 3 and 6% of that gap). No energy or level of this defect in an amorphous film was compared with a measurement, so those and their trends with composition are unchecked. In crystals, the enthalpies of making ZnCl₂, GaCl₃ and InCl₃ from their metals' oxides and Cl₂, with O₂ given off, were compared with measured ones, at 298 K and with r²SCAN's harmonic modes. HSE06's were 0.06 eV off for each Cl (a root mean square; 25% of these small enthalpies), within our bar of 0.2 eV, r²SCAN's 28%, DD-PBE0's 24% and HISS's 9%. HSE06's changes between metals were off by 12% of the measured changes, within our bar of 50%. None has dispersion, which would lower these open crystals, so errors may cancel there. HSE06's gap of amorphous InGaZnO₄ is 21% under measured ones, and DD-PBE0's and HISS's are 8 to 9% over."], "members": [{"member": "In:Ga:Zn = 3:1:0, cooled at 10 K/ps", "note": "Over 8 of 8 sites, with a standard error of about 0.12. Hops were searched at 8 sites, which lets a form settle lower.", "r²SCAN": -0.1, "HSE06": 0.02, "DD-PBE0": -0.33, "HISS": -0.63, "HSE06, relaxed": -0.02}, {"member": "In:Ga:Zn = 3:1:1, cooled at 10 K/ps", "note": "Over 8 of 8 sites, with a standard error of about 0.10. Hops were searched at 8 sites, which lets a form settle lower.", "r²SCAN": -0.64, "HSE06": -0.5, "DD-PBE0": -0.88, "HISS": -1.1, "HSE06, relaxed": -0.54}], "agreement": {"margin": 0.16, "all methods": {"on_each_member's_sign": {"agree": 1, "disagree": 0, "too_close_to_tell": 1}, "on_each_pair's_order": {"agree": 1, "disagree": 0}}, "HSE06 against r²SCAN": {"on_each_member's_sign": {"agree": 1, "disagree": 0, "too_close_to_tell": 1}, "on_each_pair's_order": {"agree": 1, "disagree": 0}, "mean_difference": 0.13, "mean_absolute_difference_as_percent_of_the_mean_size": 35.1, "mean_absolute_difference_in_changes_between_members_as_percent_of_their_mean_size": 3.7}, "DD-PBE0 against r²SCAN": {"on_each_member's_sign": {"agree": 1, "disagree": 0, "too_close_to_tell": 1}, "on_each_pair's_order": {"agree": 1, "disagree": 0}, "mean_difference": -0.235, "mean_absolute_difference_as_percent_of_the_mean_size": 63.5, "mean_absolute_difference_in_changes_between_members_as_percent_of_their_mean_size": 1.9}, "HISS against r²SCAN": {"on_each_member's_sign": {"agree": 1, "disagree": 0, "too_close_to_tell": 1}, "on_each_pair's_order": {"agree": 1, "disagree": 0}, "mean_difference": -0.495, "mean_absolute_difference_as_percent_of_the_mean_size": 133.8, "mean_absolute_difference_in_changes_between_members_as_percent_of_their_mean_size": 13.0}, "HSE06, relaxed against r²SCAN": {"on_each_member's_sign": {"agree": 1, "disagree": 0, "too_close_to_tell": 1}, "on_each_pair's_order": {"agree": 1, "disagree": 0}, "mean_difference": 0.09, "mean_absolute_difference_as_percent_of_the_mean_size": 24.3, "mean_absolute_difference_in_changes_between_members_as_percent_of_their_mean_size": 3.7}}}]}